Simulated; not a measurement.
{"formula": "C4H4BaO6", "space_group": "P2_12_12_1", "property": "spin–orbit splittings at the band edges", "method": {"name": "r²SCAN with spin–orbit coupling", "program": "dft", "known_error": "In our tests on 11 semiconductors with no atom heavier than tellurium, r²SCAN's split-off energies were typically 5% under the measured ones (in Carrier and Wei, arXiv:cond-mat/0403409), while its gaps are usually too narrow, and its spin splittings have had only one test against measurement (Sakano et al., arXiv:1205.3005)."}, "notes": ["The bands, and so the gap, were made self-consistent with spin–orbit coupling, with no atom moved.", "Coordinates of k are in the reciprocal axes of the conventional cell.", "The remaining notes are on the crystal's structure and ground state.", "The gap in r²SCAN+rVV10 is typically 20 to 30% too narrow, by our tests."], "values": {"r²SCAN_gap_without_the_coupling_eV": 5.14, "r²SCAN_gap_with_the_coupling_eV": 5.13, "valence_top_at": "near k = (0, 0.21, 0)", "conduction_bottom_at": "near k = (0, 0.08, 0)", "valence_spin_splitting_meV": 17, "conduction_spin_splitting_meV": 2, "conduction_spin_splitting_coefficient_α_eV_Å": "under 0.05"}, "structure": {"cell": {"a": 8.219, "b": 8.281, "c": 8.922}, "sites": [["Ba", "4a", 0.091, 0.2205, 0.2663], ["H", "4a", 0.008, 0.853, 0.8381], ["H", "4a", 0.0314, 0.6092, 0.7207], ["H", "4a", 0.1162, 0.8634, 0.4757], ["H", "4a", 0.1171, 0.6167, 0.977], ["C", "4a", 0.038, 0.0355, 0.6998], ["C", "4a", 0.0666, 0.5009, 0.9391], ["C", "4a", 0.1822, 0.1357, 0.6409], ["C", "4a", 0.2175, 0.3974, 0.9117], ["O", "4a", 0.0315, 0.9421, 0.4423], ["O", "4a", 0.0948, 0.8939, 0.7701], ["O", "4a", 0.1443, 0.2652, 0.5732], ["O", "4a", 0.1766, 0.9167, 0.1561], ["O", "4a", 0.1804, 0.5468, 0.3206], ["O", "4a", 0.2317, 0.2687, 0.9862]], "relaxed_in": "r²SCAN+rVV10", "starting_structure": "a measured one from the Crystallography Open Database"}, "ground_state": {"method": "r²SCAN+rVV10", "program": "dft", "energy_above_hull_meV_per_atom": 127, "magnetic_order": "none"}, "notes_on_the_results": {"notes": ["Without the coupling, neither edge is a threefold level that lies clear of the other bands, so no split-off energy is given.", "Spins at the valence edge: the band's two branches lie 17 meV apart. The edge lies 0.158 Å⁻¹ from Γ, where time reversal makes them meet, and 46 meV higher than the band there. That is more than the splitting, so the edge has been moved by something else, and no linear coefficient describes it. Close to Γ the band's branches part by 2αk, with α of 0.56 eV Å along [0 1 0] and next to nothing across it, which doesn't count as the edge's.", "Spins at the conduction edge: the band's two branches lie 2.1 meV apart. The edge lies 0.063 Å⁻¹ from Γ, where time reversal makes them meet, and under 1 meV lower than the band there. Near Γ they have no splitting that is linear in k, or one with a coefficient under 0.05 eV Å. The fit gives about 0.018, which is too small to be resolved here."]}, "run_times": {"this_property": ["r²SCAN single point, 2 runs (60 atoms): 15 s (3×3×3 k-mesh) and 32 s (72 k-points) on 16 vCPUs (AMD EPYC).", "r²SCAN single point with band energies, 2 runs (60 atoms, 3×3×3 k-mesh): 30 s (bands at 23 k-points) and 50 s (bands at 42 k-points) on 16 vCPUs (AMD EPYC).", "r²SCAN+SOC single point with band energies (60 atoms, 3×3×3 k-mesh, with a search for the band edges over many further k-points): 3.8 min on 16 vCPUs (AMD EPYC).", "Together these used 95 vCPU-minutes."]}}